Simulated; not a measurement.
{"material": "amorphous SiO₂/largely crystalline HfO₂ with an oxide layer of 50% Ho and 50% W", "family": "dipole layers between amorphous silica and largely crystalline hafnia", "design": {"dopant": "W", "codopant": "Ho", "share": 50}, "added_cations_1e14_per_cm2": {"Ho": 3.63, "W": 3.63}, "method": "Learned potentials made this structure. NEP89 quenched the two films, and PET-MAD relaxed them, and then, with every mass set to 25 u, melted the middle of the stack at 5000 K, held it at 3200 K for 4.5 ps, cooled it to 1400 K in 9 ps and then to 100 K, and relaxed it. r²SCAN in our DFT code at 500 eV (PAW, Γ point, dipole correction) then relaxed it for up to 12 steps, towards 0.12 eV/Å. Atoms tagged 0 stayed where the potentials put them, and those tagged 2 moved as one body. The undoped stacks' and crystalline oxides' values were calculated beforehand in our DFT code, with the same PAW files. A threshold shift is the vacuum step of a blank, which is the same stack with a layer of HfO₂, less this stack's. The learned potential is poor for open 4f shells, so it melted Y in place of Ho, and only the DFT relaxation tells the two apart. There Ho is trivalent, with its 4f electrons held in the core, so their levels are left out of the gap.", "check_against_measurements": "This method missed its check: for six elements, differences between mean shifts were 0.32 V off, where 0.25 was allowed and predicting no change gives 0.44. That supports a large change's direction, and not its size. The other quantities are unchecked. No measured shift was compared for Ho. No measured shift was compared for W.", "limits": "There is no silicon channel, gate metal or fixed charge, and the layer was put at the interface by hand. The potentials have no explicit long-range electrostatics. PET-MAD's energies favour large dipoles more than r²SCAN's do, so it probably exaggerates differences between layers. The slab's free faces can set its gap. The melt's height is fixed by an assumed volume for each oxide, which the added thickness mostly repeats.", "note": "This is one small glass. Its step scatters from glass to glass by 0.6 to 1.2 V, depending on the layer, so only the mean of many is a prediction. A state's shares are as our DFT code divides it among the atoms, and another division would give other shares.", "caution": "Some of these results are doubtful; see the notes after them.", "zero_of_the_shifts": "The blank only adds HfO₂ to HfO₂, which should shift nothing, yet its vacuum step lies 0.26 ± 0.05 V from that of the stack with no layer, for an unknown cause. So the zero of these shifts is unsure by about that much, and those from the blank were mostly more negative than the measured ones. This layer's mean shift is negative from the blank and positive from the stack with no layer, so the calculation doesn't show which way it moves a threshold.", "threshold_shift_of_all_cells_V": {"mean": -0.226, "standard_error": 0.082, "cells": 126, "mean_from_the_stack_with_no_layer": 0.037}, "r2SCAN": {"vacuum_step_hafnia_less_silica_eV": -0.902, "slab_gap_eV": 2.721, "highest_filled_state_shares": {"Si": 0.0, "O": 0.95, "Hf": 0.04, "Ho": 0.0, "W": 0.0}, "lowest_empty_state_shares": {"Si": 0.0, "O": 0.39, "Hf": 0.03, "Ho": 0.01, "W": 0.57}, "threshold_shift_V": -1.119, "largest_force_left_eV_per_angstrom": 0.077, "dopants": {"Ho": {"effective_coordination_number": 5.23, "oxygen_bond_angstrom": 2.275, "share_of_its_oxygens_on_Si": 0.2, "share_of_its_oxygens_on_Hf": 0.75}, "W": {"effective_coordination_number": 4.26, "oxygen_bond_angstrom": 1.818, "share_of_its_oxygens_on_Si": 0.24, "share_of_its_oxygens_on_Hf": 0.41}}, "Si_O_Si_bridges": 41, "oxygens_on_one_Si": 14, "O_O_bonds": 0}, "structure_from_the_learned_potentials": {"cell_angstrom": [10.5, 10.5, 30.0], "elements": "Si O O Si O O Si O O O O O O O O O O O Si Si O Si O O O O Si Si O O Si O O Si Si O Si O Si Si O O O O Si Si O O O O O O O Si Si O O O Si Si Si O O Si O O O Si O O O Si O Hf Hf O Hf O O O Hf O O Hf O O O O O O Hf Hf Hf O O O O Hf O Hf Hf O O Hf Hf O O Hf O Hf Hf O Hf O Hf O Hf O O O O O Hf O O Hf O O O Hf O O O O O O O O O O O Hf O Hf O O O O O O O O O Ho W Ho O W Ho O O O O W O Ho O O O W", "tags": "11011001011100100110111101100100010001010000011110010010001101101000101011122212211221222112121122221112122112222112111122112212112121122122111211111111111111111111111111", "positions_angstrom": [[4.086, 10.087, 11.559], [3.045, 6.53, 10.007], [6.627, 9.704, 5.507], [9.342, 1.917, 11.567], [9.138, 2.944, 12.763], [6.718, 4.893, 7.701], [4.509, 2.993, 8.414], [5.878, 2.934, 9.267], [7.6, 8.615, 7.799], [10.498, 0.868, 12.064], [6.871, 2.334, 14.178], [5.959, 0.676, 16.272], [5.556, 5.339, 5.364], [1.045, 4.351, 6.025], [3.957, 9.771, 9.97], [8.348, 3.036, 8.364], [1.243, 9.675, 5.638], [7.568, 4.62, 10.331], [1.613, 6.285, 10.792], [0.204, 8.68, 6.415], [4.424, 8.746, 12.382], [6.827, 0.17, 11.527], [2.679, 0.189, 12.134], [0.567, 7.331, 10.146], [4.457, 6.346, 7.484], [6.72, 9.686, 10.231], [1.055, 7.084, 13.91], [7.862, 9.688, 6.584], [9.864, 2.401, 6.328], [1.189, 4.735, 10.541], [4.021, 10.445, 8.524], [7.293, 3.114, 5.916], [2.915, 6.08, 5.391], [0.894, 3.252, 9.966], [3.371, 5.82, 8.546], [4.822, 3.277, 6.835], [7.117, 3.914, 8.945], [9.13, 9.015, 9.979], [1.555, 5.878, 6.28], [7.988, 3.438, 13.736], [3.652, 4.265, 8.964], [3.831, 10.454, 5.404], [1.917, 5.953, 7.862], [3.85, 1.557, 8.613], [6.113, 4.17, 6.362], [1.401, 0.663, 11.259], [7.225, 7.164, 10.048], [0.845, 3.774, 16.612], [5.284, 0.688, 11.718], [1.891, 1.73, 6.256], [5.171, 9.845, 7.542], [1.846, 2.095, 10.616], [8.015, 0.734, 7.073], [0.844, 2.901, 6.761], [6.449, 1.883, 17.304], [9.223, 9.119, 5.906], [2.683, 10.059, 7.688], [0.941, 3.118, 8.374], [0.182, 8.797, 9.604], [7.654, 8.615, 9.45], [2.395, 0.167, 6.202], [1.058, 5.81, 14.978], [7.25, 10.08, 12.972], [8.362, 2.306, 6.894], [1.09, 9.976, 10.212], [4.749, 7.971, 5.485], [0.517, 7.113, 6.023], [4.431, 6.442, 5.87], [7.062, 4.612, 13.07], [0.293, 8.938, 8.022], [9.909, 2.794, 10.364], [5.069, 9.499, 5.943], [9.874, 9.572, 18.339], [4.077, 7.762, 14.046], [7.388, 0.326, 14.787], [3.841, 9.146, 22.816], [4.958, 7.398, 23.105], [6.323, 0.395, 24.578], [5.028, 0.343, 21.042], [3.84, 5.651, 22.817], [4.956, 0.397, 23.103], [8.133, 5.706, 19.45], [4.882, 8.768, 15.646], [7.622, 9.14, 24.206], [3.841, 2.149, 22.815], [5.196, 5.862, 11.44], [9.091, 5.644, 22.817], [6.368, 2.141, 22.619], [8.766, 0.391, 24.628], [8.31, 6.835, 17.133], [9.092, 0.663, 19.411], [2.373, 9.145, 24.21], [6.997, 5.285, 17.531], [3.517, 3.899, 24.629], [2.592, 2.76, 18.412], [0.035, 3.968, 21.003], [8.766, 3.889, 24.627], [4.956, 3.9, 23.103], [8.771, 7.393, 24.634], [7.618, 2.14, 24.204], [6.15, 9.15, 20.483], [5.169, 7.392, 20.98], [7.409, 0.305, 20.354], [2.37, 2.147, 24.205], [9.566, 2.622, 16.394], [1.074, 3.897, 24.579], [9.093, 9.14, 22.816], [1.545, 2.371, 20.334], [7.941, 2.686, 20.087], [10.21, 7.392, 23.108], [10.206, 3.892, 23.104], [1.122, 9.136, 22.626], [7.621, 5.641, 24.206], [10.337, 0.326, 20.926], [9.174, 7.422, 18.868], [3.522, 7.399, 24.636], [9.18, 4.031, 19.496], [8.834, 3.928, 15.032], [2.745, 5.871, 17.224], [10.417, 2.271, 18.964], [6.369, 9.139, 22.622], [6.329, 7.393, 24.579], [1.244, 5.747, 20.543], [3.433, 0.823, 16.74], [6.324, 3.895, 24.577], [2.37, 5.648, 24.209], [7.286, 7.155, 12.807], [1.118, 2.141, 22.621], [2.609, 4.261, 20.436], [6.084, 2.023, 20.52], [6.369, 5.642, 22.621], [2.838, 8.935, 17.548], [1.119, 5.641, 22.623], [7.75, 8.353, 19.698], [5.346, 5.604, 18.593], [3.517, 0.398, 24.628], [9.09, 2.14, 22.813], [2.363, 0.655, 20.144], [1.079, 7.392, 24.584], [1.075, 0.397, 24.579], [8.687, 4.024, 17.562], [4.398, 5.624, 20.256], [0.308, 5.454, 18.683], [10.207, 0.391, 23.104], [5.563, 1.788, 18.621], [0.852, 1.252, 16.379], [8.072, 1.489, 17.517], [1.517, 6.585, 12.414], [5.179, 3.847, 20.965], [2.701, 6.99, 20.197], [5.306, 9.387, 18.535], [2.192, 8.145, 14.412], [10.148, 7.81, 14.218], [10.256, 9.544, 16.07], [2.327, 2.339, 16.738], [1.522, 9.241, 20.411], [9.197, 1.018, 15.135], [4.312, 9.716, 17.103], [5.28, 4.231, 14.782], [10.461, 7.43, 20.661], [6.243, 3.392, 16.717], [4.161, 5.89, 14.042], [6.428, 5.825, 15.684], [1.098, 5.75, 16.863], [7.923, 1.294, 11.137], [8.1, 7.088, 14.896], [8.167, 9.149, 15.578], [3.337, 3.212, 15.565], [0.404, 7.432, 17.034], [6.874, 5.984, 11.493]]}, "structure_after_r2SCAN": {"cell_angstrom": [10.5, 10.5, 30.0], "elements": "Si O O Si O O Si O O O O O O O O O O O Si Si O Si O O O O Si Si O O Si O O Si Si O Si O Si Si O O O O Si Si O O O O O O O Si Si O O O Si Si Si O O Si O O O Si O O O Si O Hf Hf O Hf O O O Hf O O Hf O O O O O O Hf Hf Hf O O O O Hf O Hf Hf O O Hf Hf O O Hf O Hf Hf O Hf O Hf O Hf O O O O O Hf O O Hf O O O Hf O O O O O O O O O O O Hf O Hf O O O O O O O O O Ho W Ho O W Ho O O O O W O Ho O O O W", "tags": "11011001011100100110111101100100010001010000011110010010001101101000101011122212211221222112121122221112122112222112111122112212112121122122111211111111111111111111111111", "positions_angstrom": [[4.127, 10.109, 11.564], [3.066, 6.546, 9.989], [6.627, 9.704, 5.507], [9.39, 1.918, 11.527], [9.291, 3.029, 12.659], [6.718, 4.893, 7.701], [4.509, 2.993, 8.414], [5.876, 2.942, 9.272], [7.6, 8.615, 7.799], [10.519, 0.846, 12.03], [7.059, 2.453, 14.116], [6.196, 0.849, 16.23], [5.556, 5.339, 5.364], [1.045, 4.351, 6.025], [3.979, 9.78, 9.976], [8.348, 3.036, 8.364], [1.243, 9.675, 5.638], [7.59, 4.636, 10.311], [1.636, 6.293, 10.758], [0.204, 8.68, 6.415], [4.53, 8.803, 12.408], [6.845, 0.204, 11.534], [2.706, 0.182, 12.136], [0.553, 7.3, 10.102], [4.457, 6.346, 7.484], [6.754, 9.72, 10.236], [1.206, 7.236, 13.827], [7.862, 9.688, 6.584], [9.864, 2.401, 6.328], [1.211, 4.73, 10.549], [4.021, 10.445, 8.524], [7.293, 3.114, 5.916], [2.915, 6.08, 5.391], [0.93, 3.244, 9.961], [3.371, 5.82, 8.546], [4.822, 3.277, 6.835], [7.117, 3.914, 8.945], [9.155, 9.046, 9.98], [1.555, 5.878, 6.28], [8.169, 3.545, 13.648], [3.652, 4.265, 8.964], [3.831, 10.454, 5.404], [1.917, 5.953, 7.862], [3.85, 1.557, 8.613], [6.113, 4.17, 6.362], [1.434, 0.644, 11.246], [7.27, 7.187, 10.0], [1.173, 3.917, 16.424], [5.306, 0.733, 11.696], [1.891, 1.73, 6.256], [5.171, 9.845, 7.542], [1.878, 2.084, 10.614], [8.015, 0.734, 7.073], [0.844, 2.901, 6.761], [6.757, 2.066, 17.216], [9.223, 9.119, 5.906], [2.683, 10.059, 7.688], [0.941, 3.118, 8.374], [0.197, 8.788, 9.602], [7.68, 8.651, 9.445], [2.395, 0.167, 6.202], [1.081, 5.951, 14.856], [7.263, 10.123, 12.987], [8.362, 2.306, 6.894], [1.138, 9.937, 10.216], [4.749, 7.971, 5.485], [0.517, 7.113, 6.023], [4.431, 6.442, 5.87], [7.204, 4.691, 12.994], [0.293, 8.938, 8.022], [9.946, 2.739, 10.288], [5.069, 9.499, 5.943], [10.21, 9.793, 18.087], [4.299, 7.83, 14.101], [7.572, 0.477, 14.745], [4.362, 9.336, 22.679], [5.479, 7.588, 22.968], [6.844, 0.585, 24.44], [5.517, 0.517, 20.918], [4.36, 5.841, 22.68], [5.477, 0.587, 22.966], [8.616, 5.91, 19.288], [4.926, 8.846, 15.785], [8.142, 9.33, 24.069], [4.362, 2.339, 22.678], [5.252, 5.926, 11.418], [9.612, 5.834, 22.68], [6.888, 2.331, 22.482], [9.287, 0.581, 24.491], [8.769, 6.964, 16.935], [9.551, 0.83, 19.271], [2.894, 9.335, 24.073], [7.409, 5.465, 17.382], [4.038, 4.088, 24.492], [2.943, 2.95, 18.238], [0.496, 4.159, 20.859], [9.286, 4.079, 24.49], [5.476, 4.089, 22.966], [9.291, 7.582, 24.497], [8.139, 2.33, 24.066], [6.652, 9.344, 20.368], [5.679, 7.588, 20.849], [7.892, 0.511, 20.26], [2.891, 2.337, 24.068], [9.863, 2.777, 16.22], [1.595, 4.087, 24.442], [9.613, 9.33, 22.679], [1.991, 2.539, 20.185], [8.377, 2.881, 19.924], [10.731, 7.582, 22.971], [10.727, 4.082, 22.967], [1.642, 9.326, 22.489], [8.142, 5.831, 24.069], [10.844, 0.502, 20.747], [9.634, 7.624, 18.689], [4.043, 7.589, 24.499], [9.625, 4.211, 19.355], [9.041, 4.06, 14.907], [3.099, 6.084, 16.847], [10.834, 2.443, 18.81], [6.89, 9.328, 22.485], [6.85, 7.582, 24.442], [1.726, 5.916, 20.402], [3.625, 0.899, 16.683], [6.845, 4.085, 24.44], [2.891, 5.837, 24.072], [7.381, 7.217, 12.752], [1.638, 2.331, 22.484], [3.079, 4.433, 20.291], [6.549, 2.212, 20.405], [6.889, 5.832, 22.484], [3.168, 9.165, 18.018], [1.639, 5.831, 22.486], [8.229, 8.578, 19.51], [5.796, 5.807, 18.485], [4.037, 0.588, 24.49], [9.611, 2.33, 22.676], [2.869, 0.867, 20.04], [1.6, 7.582, 24.447], [1.596, 0.587, 24.441], [9.084, 4.19, 17.43], [4.887, 5.816, 20.17], [0.795, 5.572, 18.521], [10.727, 0.581, 22.967], [5.899, 1.992, 18.548], [1.112, 1.403, 16.177], [8.383, 1.678, 17.366], [1.591, 6.666, 12.349], [5.668, 4.042, 20.844], [3.195, 7.155, 20.135], [5.778, 9.628, 18.462], [2.404, 8.202, 14.352], [10.356, 8.077, 14.105], [10.476, 9.774, 15.88], [2.585, 2.502, 16.589], [2.086, 9.407, 20.26], [9.414, 1.155, 14.98], [4.541, 9.886, 17.22], [5.55, 4.385, 14.746], [10.969, 7.632, 20.415], [6.582, 3.582, 16.631], [4.339, 5.968, 14.037], [6.713, 6.034, 15.582], [1.412, 5.948, 16.714], [7.938, 1.339, 11.167], [8.341, 7.316, 14.784], [8.369, 9.315, 15.519], [3.677, 3.263, 15.423], [0.815, 7.652, 16.938], [6.934, 6.036, 11.458]]}, "notes_on_the_results": {"known_limit": "Where our DFT code holds a lanthanide's 4f shell in the core, it uses pslibrary's PAW files with an added f projector. That projector was set by agreement with VASP, so a repeat in VASP isn't wholly independent. "}, "run_times": ["melt and quench of 2 cells with the learned potential PET-MAD, 64 runs (170 atoms): 2,266 to 6,085 s each on 4 vCPUs (AMD EPYC, Intel Xeon).", "r²SCAN relaxation in our DFT code, 127 runs (170 atoms): 151 to 2,371 s each on 16 vCPUs (AMD EPYC, Intel Xeon).", "HSE06 single point in our DFT code, 4 runs (170 atoms): 523 to 592 s each on 16 vCPUs (AMD EPYC)."]}